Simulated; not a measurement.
{"title": "Selective deposition: a molecule's loss from a full layer of imidazole on amorphous HfO₂ with 6.7 OH per nm², by heat", "notation": "A star marks what is bound to the surface. Where an atom or a bond is called the face's, it may be the layer's.", "scope": "Only a few sorts of loss were searched, and “the by-product” is whatever leaves the layer. The molecule's going back as it came isn't among them. A step that takes a proton of the face's was tried only for a molecule with one nearby. What leaves may be another tautomer than the inhibitor's.", "series": [{"series": "Selective deposition: a molecule's loss from a layer of imidazole on each surface, by heat", "what_changes": "the surface"}, {"series": "Selective deposition: a molecule's loss from a layer of each inhibitor on amorphous HfO₂ with 6.7 OH per nm², by heat", "what_changes": "the inhibitor"}], "method": {"slab": "The slab was cut from a glass that the learned potential PET-MAD-S 1.6 quenched from the melt, and that r²SCAN+rVV10 relaxed to zero stress. Its lower part is held, and carries three split water molecules. That potential placed the water, and annealed the slab, and r²SCAN+rVV10 then chose among several forms. It carries a layer of C₃H₃N₂ from imidazole, held by N–Hf bonds, in place of some of the face's OH (imidazole + OH* → C₃H₃N₂* + H₂O), with 4 in the cell, or 3.3 per nm². Learned potentials proposed that packing, and it's full by our own criterion. For each sort of loss up to three molecules were tried, from the half that the potential finds better held (or the nearest pairs, for a disulfide), and the easiest is given. A weaker one may go sooner, and the last ones later. For this record DFT relaxed all but the 49 held atoms of the slab's 129 (Hf₂₈C₁₂H₂₂N₈O₅₉), in a periodic cell of 11.05 by 10.82 Å at 92° (1.19 nm²) that is 30 Å high.", "dft": "Plane-wave PAW DFT in our DFT code, with a cutoff of 540 eV (around which the plane waves fade out), the Γ point alone, Gaussian smearing of 0.01 eV and a dipole correction. Each gas is one molecule in a box, at the same cutoff. Structures were converged on r²SCAN+rVV10's own forces, to 0.03 eV/Å unless a doubt says otherwise, by our optimiser, in which a learned potential only chooses the next point. Each energy is then a single point with a search for lower electronic states, magnetic ones included. The values in HSE06-D3(BJ), optB88-vdW, rev-vdW-DF2 and ωB97M-V are such single points on r²SCAN+rVV10's structures, and not those methods' own minima or saddles. VASP 6.6.1 repeated r²SCAN+rVV10's single points, with its own PAW datasets and a cutoff of 600 eV.", "search_for_reactions": "The sorts of reaction were chosen by rule, from the molecule's groups and the face's sites. Each was searched with the potential PET-MAD (PET-MAD-S 1.6, learned from r²SCAN without spin), with D3(BJ) added, from many conformers at a few sites of each kind, by climbing from half-made bonds and by driving them. DFT followed the likeliest paths of the likeliest sorts, going by their tops and by how firmly their products are held. A product is its own path's, and a lower one may lie at another site. A saddle has a negative curvature in DFT, and was followed down on both sides. No barrier was searched for between the layer and a path's own start. A lower path, or another reaction altogether, may exist.", "warnings": "The optimiser's points go through the program's interface for dynamics, which can warn of a trajectory's energy whenever the search jumps to an unrelated structure. A real change of electronic state at a given structure shows against its single point, and is then listed as a doubt.", "states": "All of these are r²SCAN+rVV10's, unless a key names another method. An atom's number is its place in the cell, and a bonded neighbour is any atom within about 1.3 times the sum of the covalent radii, which at a saddle can be a mere contact. Energies count from the surface before the step, with any arriving gas far away. An imaginary wavenumber is from DFT's curvature along a direction that the optimiser's model gave, so its size is a lower limit. A slab's gap and edges are those of the whole thin slab at its k-points, surface states and underside included, so they aren't the material's own. Where a molecule has no bound empty level, its LUMO is a state of its box. The dipole is the whole cell's, and is positive where its positive end is on top. Positions are those of the molecule and the atoms that hold it, with the vacuum along +z."}, "known_errors": ["This method's transition states missed our check against measurements: r²SCAN+rVV10 put 18 of 19, mostly of small molecules on silicon and metals, lower against the gas than experiments do, and was off by 0.38 eV on average (76% of their mean size, or 3.7 decades in a rate at 250 °C), and rev-vdW-DF2 by 0.30 eV (59%). A second check judged r²SCAN+rVV10's mean errors by pass marks that we fixed beforehand. Its measurements are mostly of small molecules, and its desorptions mostly of weakly bound ones, near 200 K. The 55 free-energy barriers to desorption from metals were 22% off, mostly too high, which passes, but is no better than guessing one value for all (rev-vdW-DF2 was 30% off, mostly too low, and misses). Without Au and Ag r²SCAN+rVV10's error is 32%, which would miss. The 31 on bare oxides and graphite were 18% off, which passes (rev-vdW-DF2 was 29% off, and misses). The 20 prefactors of desorption were 1.5 decades off, mostly too high, which only just passes, but is no better than guessing one value for all. The 16 free-energy barriers to a first reaction on metals were 26% off, mostly too low, which misses (rev-vdW-DF2 was 26% off, mostly too low, and misses). The 14 free-energy barriers to a layer's decomposition on metals were 51% off, mostly too high, which misses, and is no better than guessing one value for all (rev-vdW-DF2 was 50% off, and misses). The worst was four times too high, in a perfect layer that left its fragments no free site, and 3 more layers gave no value. The 10 chances that a precursor reacts at a collision were 4.2 decades off, too high in 8, which misses, and is no better than guessing one value for all (rev-vdW-DF2 was 4.0 decades off, too high in 8, and misses). About half of those references are our estimates from the dose that saturates a face, whereas the calculation is for its best site. The 12 chances that H₂ or CH₄ reacts at a collision with a metal were 1.6 decades off, too high in 12, which passes (rev-vdW-DF2 was 1.0 decades off, too high in 10, and passes). The 43 full layers' densities were 27% off, which misses. On metals the outcome was right for 42 of 43 molecules that react on heating, and 18 of 27 that leave whole, which misses. Another 5 of its slowest cases hadn't ended. No rate was checked for a precursor of Mo, Ru or Hf, on a native oxide, or for any precursor on a layer.", "Outside the rates, energies are electronic ones, extrapolated to no smearing, with no zero-point, thermal or entropy terms and no spin–orbit coupling. They hold for this slab and coverage, and the slab's size wasn't varied for this case.", "The layer is one small, perfect patch, and its neighbours' rearranging adds noise to every energy. A molecule beside a gap, a step or an earlier loss may go much sooner. One that has made further bonds to the face or to its neighbours, which this layer leaves out, may go much later.", "These are calculated steps on ideal slabs, and no forecast of whether or where a film grows, even where the methods agree. A rule that we built on such steps called 22 of 50 published cases of selective deposition rightly (44%), where always saying “no selectivity” gets 25."], "doubts": ["This is one patch of 1.2 nm² of one glass, whose sites differ from each other and from other patches'.", "Some of these results are doubtful; see the notes after them."], "reactions": [{"sort": "desorption of a molecule that has taken a proton back", "equation": "imidazole* → imidazole", "reacting_bonds": {"where_the_path's_search_began": "from its site, for the second molecule that was tried", "bonds_to_break": ["N108–Hf55"]}, "outcome": "No saddle was found. The atoms were dragged into the product's bonding, and fell out of it when they were let go. So as far as it was followed, the step needs only the rise to the products apart. The rest of the way to the gas wasn't calculated.", "values": [{"quantity": "reaction energy with the by-product in the gas, from the surface before it", "eV": {"r²SCAN+rVV10": 1.86, "HSE06-D3(BJ)": 1.82, "optB88-vdW": 1.86, "rev-vdW-DF2": 1.71, "ωB97M-V": 1.97, "r²SCAN+rVV10 in VASP": 1.86}, "agreement": "The slab's 5 methods with dispersion agree on the sign, and span 0.26 eV, or 14% of r²SCAN+rVV10's value."}], "states": [{"state": "the path's start", "is": "a minimum", "energy_eV": 0.38, "lengths_Å": {"N108–Hf55": 2.4}}, {"state": "the path's end", "is": "no minimum, but the point to which the atoms were dragged", "energy_eV": 1.37, "lengths_Å": {"N108–Hf55": 4.12}, "other_bonds_since_the_reactants": "O51–Hf55 formed"}, {"state": "the surface after the step", "is": "a minimum", "bonded_neighbours_Å": {"Hf55": "O92 1.93, O80 2.01, O70 2.04, O94 2.17, O51 2.33, N116 2.28"}, "bader_charges_e": {"Hf55": 2.63}, "gap_eV": {"r²SCAN+rVV10": 3.4, "HSE06-D3(BJ)": 4.25}, "band_edges_from_the_vacuum_eV": {"r²SCAN+rVV10": {"highest_filled": -6.15, "lowest_empty": -2.75}, "HSE06-D3(BJ)": {"highest_filled": -6.6, "lowest_empty": -2.35}}, "dipole_e_Å": -0.42, "other_bonds_since_the_reactants": "O51–Hf55 formed"}, {"state": "the leaving gas", "is": "a molecule of C₃H₄N₂", "bonded_neighbours_Å": {"N108": "C109 1.31, C107 1.37"}, "bader_charges_e": {"N108": -1.19}, "homo_lumo_gap_eV": {"r²SCAN+rVV10": 5.57, "HSE06-D3(BJ)": 5.73}}], "positions_Å": {"the surface after the step": "O51 3.90 2.86 15.32; Hf55 4.09 4.83 16.55; O70 5.88 5.46 15.79; O80 3.22 5.17 14.77; O92 3.08 6.40 17.05; O94 2.42 3.60 17.19; N116 5.28 3.31 17.78"}}, {"sort": "leaving with a proton of the face's", "equation": "C₃H₃N₂* + H* → imidazole", "reacting_bonds": {"where_the_path's_search_began": "with the proton of an OH bonded to two Hf, for the first molecule that was tried", "bonds_to_form": ["H97–N102"], "bonds_to_break": ["O76–H97"], "bonds_free_to_break_or_stay": ["N100–Hf71"]}, "outcome": "One saddle was found on the path.", "doubts": ["Some of these results are doubtful; see the notes after them."], "values": [{"quantity": "energy of the highest saddle, from the surface before it", "eV": {"r²SCAN+rVV10": 0.13, "HSE06-D3(BJ)": 0.19, "optB88-vdW": 0.12, "rev-vdW-DF2": 0.1, "ωB97M-V": 0.26, "r²SCAN+rVV10 in VASP": 0.13}, "agreement": "The slab's 5 methods with dispersion agree on the sign, and span 0.16 eV, or 123% of r²SCAN+rVV10's value."}, {"quantity": "reaction energy with all the products on the surface, from the surface before it", "eV": {"r²SCAN+rVV10": -0.19, "HSE06-D3(BJ)": -0.14, "optB88-vdW": -0.27, "rev-vdW-DF2": -0.28, "ωB97M-V": -0.13, "r²SCAN+rVV10 in VASP": -0.19}, "agreement": "The slab's 5 methods with dispersion agree on the sign, and span 0.15 eV, or 79% of r²SCAN+rVV10's value."}, {"quantity": "reaction energy with the by-product in the gas, from the surface before it", "eV": {"r²SCAN+rVV10": 1.85, "HSE06-D3(BJ)": 1.92, "optB88-vdW": 1.77, "rev-vdW-DF2": 1.62, "ωB97M-V": 2.01, "r²SCAN+rVV10 in VASP": 1.88}, "agreement": "The slab's 5 methods with dispersion agree on the sign, and span 0.39 eV, or 21% of r²SCAN+rVV10's value."}, {"quantity": "desorption energy of the by-product, which includes the surface's relaxation afterwards, with no barrier searched for", "eV": {"r²SCAN+rVV10": 2.04, "HSE06-D3(BJ)": 2.06, "optB88-vdW": 2.04, "rev-vdW-DF2": 1.9, "ωB97M-V": 2.14, "r²SCAN+rVV10 in VASP": 2.07}, "agreement": "The slab's 5 methods with dispersion agree on the sign, and span 0.24 eV, or 12% of r²SCAN+rVV10's value."}], "states": [{"state": "the saddle", "is": "a saddle", "energy_eV": 0.13, "lengths_Å": {"H97–N102": 1.21, "O76–H97": 1.27, "N100–Hf71": 2.26}, "angles_deg": {"O76–H97–N102": 158}, "imaginary_wavenumber_per_cm": 628, "bonded_neighbours_Å": {"Hf71": "O79 2.03, O56 2.03, O70 2.09, O61 2.09, O67 2.16, N100 2.26", "O76": "Hf72 2.02, Hf73 2.12", "H97": "N102 1.21", "N100": "C101 1.34, C99 1.38, Hf71 2.26", "N102": "H97 1.21, C101 1.33, C98 1.38"}, "bader_charges_e": {"Hf71": 2.69, "O76": -1.32, "H97": 0.59, "N100": -1.33, "N102": -1.31}, "gap_eV": {"r²SCAN+rVV10": 3.97, "HSE06-D3(BJ)": 4.87}, "dipole_e_Å": 0.61}, {"state": "the path's end", "is": "a minimum", "energy_eV": -0.19, "lengths_Å": {"H97–N102": 1.03, "O76–H97": 3.33, "N100–Hf71": 2.26}, "bonded_neighbours_Å": {"Hf71": "O56 2.02, O79 2.03, O70 2.10, O61 2.10, O67 2.16, N100 2.26", "O76": "Hf72 1.95, Hf73 2.03", "H97": "N102 1.03", "N100": "C101 1.33, C99 1.38, Hf71 2.26", "N102": "H97 1.03, C101 1.34, C98 1.37"}, "bader_charges_e": {"Hf71": 2.69, "O76": -1.29, "H97": 0.51, "N100": -1.35, "N102": -1.33}, "gap_eV": {"r²SCAN+rVV10": 4.03, "HSE06-D3(BJ)": 4.92}, "dipole_e_Å": 0.99, "other_bonds_since_the_reactants": "O51–Hf55 formed, and Hf24–O51 parted"}, {"state": "the surface after the step", "is": "a minimum", "bonded_neighbours_Å": {"Hf71": "O56 1.97, O70 2.02, O79 2.05, O61 2.09, O67 2.11, C107 2.81", "O76": "Hf72 1.96, Hf73 2.04"}, "bader_charges_e": {"Hf71": 2.65, "O76": -1.29}, "gap_eV": {"r²SCAN+rVV10": 3.65, "HSE06-D3(BJ)": 4.51}, "band_edges_from_the_vacuum_eV": {"r²SCAN+rVV10": {"highest_filled": -5.73, "lowest_empty": -2.08}, "HSE06-D3(BJ)": {"highest_filled": -6.17, "lowest_empty": -1.67}}, "dipole_e_Å": 0.25, "other_bonds_since_the_reactants": "Hf71–C107 formed"}], "notes_on_the_results": {"doubts": ["By the path's end, Hf24–O51 parted too. The energies include that."]}}], "rates": {"about": "Rates are by transition-state theory, from each named method's energies on r²SCAN+rVV10's structures, with a value for each temperature. The spread is the range of the methods' logarithms. rev-vdW-DF2 and optB88-vdW are close kin, so their agreement shows little. Gases are ideal, with their translation, rigid rotation, symmetry number and spin. Calculated vibrations are r²SCAN+rVV10's harmonic ones, of the whole molecule and of the surface's light atoms that it engages. A small imaginary one counts as real, and any under 50 cm⁻¹ is raised to that. Estimated vibrations come from a rule of ours, which turns a gas's rigid motions into soft vibrations and is fitted to calculated ones, so their prefactors are only typical ones. On 919 calculated states, most of them outside that fit, it misses the free energy's thermal part by 12% on average (about 13-fold in a rate at 280 °C), and by far more with bulky ligands, so it's shifted to match a like calculated state where there is one. Every site is taken to cover 0.2 nm², to match the calculated one, to ignore its neighbours and to trap each molecule that strikes it while it's empty. Desorption follows from that by detailed balance. “At once” marks a constant over kT/h, about 10¹³ s⁻¹, where this theory fails and no spread is given. A reaction's rate is how fast an unreacted site is converted for good, if that were its only reaction. A layer's group that leaves as a molecule counts as lost only once it's in the gas. Tunnelling, other conformers and a weakly bound molecule's free gliding are left out, so the spread isn't the whole error. These are single steps on an ideal face, and not rates of growth.", "celsius": [150, 250, 350, 450], "reactions": [{"equation": "imidazole* → imidazole", "note": "Its energy rises all the way to its products, with no transition state.", "vibrations": "estimated", "log10_rate_per_site_per_second_if_it_were_the_only_reaction": {"r²SCAN+rVV10": [-4.3, -0.1, 2.8, 4.8], "rev-vdW-DF2": [-2.6, 1.3, 4.0, 5.9], "optB88-vdW": [-4.4, -0.1, 2.7, 4.8], "HSE06-D3(BJ)": [-3.9, 0.3, 3.1, 5.1], "ωB97M-V": [-5.7, -1.2, 1.9, 4.0], "spread": [3.1, 2.5, 2.1, 1.9]}}, {"equation": "C₃H₃N₂* + H* → imidazole", "vibrations": "calculated", "over_its_transition_state": {"log10_prefactor_per_second_at_250_C": 12.8, "log10_rate_constant_per_second": {"r²SCAN+rVV10": [12.1, 12.2, 12.3, 12.4], "rev-vdW-DF2": [12.5, 12.5, 12.6, 12.6], "optB88-vdW": [12.2, 12.3, 12.4, 12.5], "HSE06-D3(BJ)": [11.4, 11.6, 11.8, 12.0], "ωB97M-V": [10.6, 11.0, 11.3, 11.5], "spread": [1.9, 1.5, 1.3, 1.1]}}, "log10_rate_per_site_per_second_if_it_were_the_only_reaction": {"r²SCAN+rVV10": [-4.7, -0.4, 2.6, 4.6], "rev-vdW-DF2": [-3.0, 1.0, 3.7, 5.7], "optB88-vdW": [-4.7, -0.3, 2.6, 4.7], "HSE06-D3(BJ)": [-5.0, -0.6, 2.4, 4.5], "ωB97M-V": [-6.0, -1.4, 1.7, 3.9], "spread": [3.0, 2.4, 2.0, 1.8]}}]}, "notes_on_the_results": {"doubts": ["The layer is crowded, in that its weakest molecule gains 0.5 eV less than a lone one in r²SCAN+rVV10. Any one molecule's loss can relieve that, so a fast loss may only thin the layer."]}, "run_times": ["r²SCAN+rVV10 relaxation in our DFT code, with the learned potential PET-MAD choosing the steps, 3 runs (120 to 129 atoms): 77 to 287 s each on 16 vCPUs (AMD EPYC, Intel Xeon).", "r²SCAN+rVV10 single point in our DFT code, with a search for lower electronic states, 11 runs (120 to 129 atoms): 185 to 652 s each on 16 vCPUs (AMD EPYC, Intel Xeon).", "search for the step's paths with the learned potential PET-MAD and D3(BJ), 2 runs (129 atoms): 1,951 to 3,535 s each on 32 vCPUs (Intel Xeon).", "r²SCAN+rVV10 search for saddles and their ends in our DFT code, with the learned potential PET-MAD choosing the steps, 2 runs (129 atoms): 1,097 to 1,639 s each on 16 vCPUs (Intel Xeon).", "r²SCAN+rVV10 relaxation of a molecule in our DFT code, with the learned potential PET-MAD choosing the steps, 2 runs (9 atoms): 27 to 60 s each on 8 vCPUs (Intel Xeon).", "r²SCAN+rVV10 single point of a molecule in our DFT code, with a search for lower electronic states, 2 runs (9 atoms): 39 to 61 s each on 8 vCPUs (Intel Xeon).", "rev-vdW-DF2 single point of a molecule in our DFT code, with a search for lower electronic states, 2 runs (9 atoms): 17 to 19 s each on 8 vCPUs (AMD EPYC).", "optB88-vdW single point of a molecule in our DFT code, with a search for lower electronic states, 2 runs (9 atoms): 16 to 17 s each on 8 vCPUs (AMD EPYC).", "HSE06-D3(BJ) single point of a molecule in our DFT code, with a search for lower electronic states, 2 runs (9 atoms): 19 to 20 s each on 8 vCPUs (AMD EPYC).", "ωB97M-V single point of a molecule in our DFT code, with a search for lower electronic states, 2 runs (9 atoms): 63 to 78 s each on 8 vCPUs (AMD EPYC).", "rev-vdW-DF2 single point in our DFT code, with a search for lower electronic states, 2 runs (120 to 129 atoms): 56 to 79 s each on 16 vCPUs (AMD EPYC).", "optB88-vdW single point in our DFT code, with a search for lower electronic states, 2 runs (120 to 129 atoms): 57 to 196 s each on 16 vCPUs (AMD EPYC, Intel Xeon).", "HSE06-D3(BJ) single point in our DFT code, with a search for lower electronic states, 2 runs (120 to 129 atoms): 1,386 to 1,461 s each on 16 vCPUs (Intel Xeon).", "ωB97M-V single point in our DFT code, with a search for lower electronic states, 2 runs (120 to 129 atoms): 1,371 to 2,900 s each on 16 vCPUs (AMD EPYC, Intel Xeon).", "rev-vdW-DF2 single points on 3 structures in our DFT code, with a search for lower electronic states (129 atoms): 219 s on 16 vCPUs (AMD EPYC).", "optB88-vdW single points on 3 structures in our DFT code, with a search for lower electronic states (129 atoms): 370 s on 16 vCPUs (Intel Xeon).", "HSE06-D3(BJ) single points on 3 structures in our DFT code, with a search for lower electronic states (129 atoms): 1,529 s on 16 vCPUs (AMD EPYC).", "ωB97M-V single points on 3 structures in our DFT code, with a search for lower electronic states (129 atoms): 7,578 s on 16 vCPUs (AMD EPYC).", "r²SCAN+rVV10 force constants by finite differences in our DFT code, 5 runs (120 to 129 atoms): 89 to 1,830 s each on 16 vCPUs (AMD EPYC, Intel Xeon).", "r²SCAN+rVV10 force constants by finite differences in our DFT code (9 atoms): 567 s on 8 vCPUs (Intel Xeon)."]}